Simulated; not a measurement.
{"formula": "NOCl", "space_group": "P2_1/c", "property": "effective masses", "method": {"name": "r²SCAN+rVV10 without spin–orbit coupling or phonons, as the bare bands' conductivity masses, averaged over each edge's carriers at 300 K", "program": "The DFT code and BoltzTraP2 26.3.1"}, "notes": ["A carrier's mass is the harmonic mean over directions.", "The distance to the next band is the least at one k-point, among the states within 0.1 eV of the edge.", "Coordinates of k are in the reciprocal axes of the conventional cell."], "caution": "The crystal's structure or ground state is in some doubt; see the notes after the results.", "values": {"electron_mass_mₑ": 3.8, "electron_masses_by_direction_mₑ": {"at 6° from c": 2.5, "along b": 4.3, "at 6° from the normal to the bc plane": 6.8}, "electron_density_of_states_mass_mₑ": 5.4, "effective_density_of_conduction_states_at_300_K_per_cm3": 3.2e+20, "conduction_bottom_at": "near k = (0.13, 0, −0.02)", "distance_to_the_next_conduction_band_eV": 0.26, "hole_mass_mₑ": 3.3, "hole_masses_by_direction_mₑ": {"at 17° from the normal to the ab plane": 1.8, "along b": 5.2, "at 17° from a": 6.3}, "hole_density_of_states_mass_mₑ": 5.9, "effective_density_of_valence_states_at_300_K_per_cm3": 3.6e+20, "valence_top_at": "near k = (0.36, 0, −0.23)", "distance_to_the_next_valence_band_eV": 0.0}, "structure": {"cell": {"a": 6.462, "b": 6.115, "c": 7.565, "beta": 132.81}, "sites": [["N", "4e", 0.2489, 0.1911, 0.3869], ["Cl", "4e", 0.3064, 0.6406, 0.7254], ["O", "4e", 0.2412, 0.1578, 0.8024]], "relaxed_in": "r²SCAN+rVV10", "starting_structure": "a calculated one from the Materials Project"}, "ground_state": {"method": "r²SCAN+rVV10", "program": "dft", "energy_above_hull_meV_per_atom": 121, "magnetic_order": "none"}, "notes_on_the_results": {"notes": ["The remaining notes are on the crystal's structure and ground state.", "The crystal's relaxation moved far from the starting structure.", "Started from a learned potential's guess instead, DFT relaxes the crystal into another form, with space group P2_1/m and 17.08 Å³ per atom, which is 27 meV per atom lower.", "Another structure of this formula, one from the Materials Project in space group P2_1/m, lies 26 meV per atom below the crystal.", "In our tests on crystals of molecules, so narrow a gap in r²SCAN+rVV10 was typically 25 to 40% narrower than HSE06's, which may itself be too narrow."], "on_the_method": {"known_error": "We have no test on crystals of molecules or on bands as narrow as its electrons' and holes', whose masses depend strongly on the functional, and whose real carriers often hop as small polarons."}}, "run_times": {"this_property": ["r²SCAN+rVV10 single point with band energies, 5 runs (12 atoms, 40 k-points): from 7 s (bands at 261 k-points) to 8 s (bands at 320 k-points) on 16 vCPUs (AMD EPYC), summing to 39 s.", "r²SCAN+rVV10 single point with band energies (12 atoms, 40 k-points, bands at 2 k-points): 9 s on 4 vCPUs (AMD EPYC).", "BoltzTraP2, band interpolation and Boltzmann transport (12 atoms, 6 bands, 583 irreducible k-points): 8 s on 4 vCPUs (Intel Xeon).", "Together these used 12 vCPU-minutes."]}}